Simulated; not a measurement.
{"formula": "NaI", "space_group": "Fm-3m", "property": "relaxed structure and ground state", "method": {"name": "PBEsol", "program": "VASP 6.6.1", "in_general": "The crystal is relaxed with density functional theory in VASP, a plane-wave PAW code, using PBEsol, a GGA functional, with spin. DFT starts from a learned potential's guess (PET-MAD or PET-OMat) where that lies near the starting structure, and from the starting structure too where the guess goes far. A few collinear magnetic orders are tried wherever a moment survives, and the relaxation keeps the starting symmetry unless such an order lowers it. All this is at 0 K, for perfectly ordered crystals, without zero-point energy, spin–orbit coupling, a Hubbard U or long-range dispersion forces. VASP gives the energies, forces and stresses, and our own optimiser moves the atoms and the cell, with the stress corrected for the finite cutoff.", "caveats": ["Spin–orbit coupling, which is left out, may narrow this gap. In our tests on 207 iodides, pooled over methods from PBE and r²SCAN to hybrids and G₀W₀, it took 0.2 eV off the gap in the median, and up to 0.5."]}, "values": {"volume_Å3_per_atom": 33.03, "density_g_per_cm3": 3.77, "formation_energy_eV_per_atom": -1.258, "band_gap_eV": 3.57, "least_direct_gap_eV": 3.57, "magnetic_order": "none"}, "structure": {"cell": {"a": 6.417}, "sites": [["Na", "4a", 0, 0, 0], ["I", "4b", 0.5, 0.5, 0.5]], "relaxed_in": "PBEsol", "starting_structure": "a measured one from the Crystallography Open Database", "before_relaxation": {"space_group": "Fm-3m", "cell": {"a": 6.473}, "sites": [["Na", "4a", 0, 0, 0], ["I", "4b", 0.5, 0.5, 0.5]]}}, "measured": ["Measured at an unlisted temperature: a = 6.473 Å (Wyckoff, Crystal Structures, volume 1, 1963; COD 9008681). The relaxed volume is 2.6% smaller."], "notes_on_the_results": {"notes": ["Relaxed NaI: space group Fm-3m, 2 atoms in the primitive cell, 33.03 Å³ per atom, 3.77 g/cm³", "Neighbours: Na has 6 I at 3.21 Å [NaI₆ octahedron]. I has 6 Na at 3.21 Å.", "Formation energy: −1.258 eV per atom, from bcc Na (space group Im-3m) and solid I₂ (space group Cmce).", "Magnetism: no moments survive from a start with parallel spins.", "Band gap (PBEsol): 3.57 eV, direct, at Γ. Spin–orbit coupling, which is left out, may narrow this gap. In our tests on 207 iodides, pooled over methods from PBE and r²SCAN to hybrids and G₀W₀, it took 0.2 eV off the gap in the median, and up to 0.5."]}, "run_times": {"this_calculation": ["VASP, PBEsol single point, 2 runs (2 atoms): 7 s (7×7×7 k-mesh) and 9 s (4×4×4 k-mesh, spin-polarised, light settings) on 16 vCPUs (AMD EPYC).", "The learned potential PET-OMat, finite-difference Hessian to precondition DFT's relaxation (2 atoms): 7 s on 4 vCPUs (AMD EPYC).", "VASP, PBEsol relaxation (2 atoms, 4×4×4 k-mesh, 3 steps): 11 s on 16 vCPUs (AMD EPYC).", "VASP, PBEsol single point with band energies (2 atoms, 5×5×5 k-mesh, bands at 49 k-points): 9 s on 16 vCPUs (AMD EPYC).", "Together these used 10 vCPU-minutes."]}}